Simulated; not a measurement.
{"formula": "BaLaMg2", "space_group": "Pmm2", "property": "orbital make-up of the electronic states", "method": {"name": "r²SCAN, with Löwdin's projections of the states", "program": "our DFT code", "known_error": "In our tests on 61 crystals, our DFT code and VASP agreed within 0.05 eV on a centre and 1 point on a share nine times in ten, but another choice of orbitals often changes a share by 10 to 60% of itself, and typically moves a centre by 0.1 eV, or by 0.3 for an early metal's d and 0.7 for a metal's p."}, "notes": ["Our DFT code projects the states on free atoms' orbitals, made orthogonal by Löwdin's method, and our own script averages over energy, so counts and shares are approximate.", "A shell's centre is the mean energy of the middle 80% of its filled states, over all its element's atoms, and its marks are the means around their 10% and 90% points. Its count includes its share of the bonds, so a formally empty shell has one too.", "Energies are from the Fermi level, and states are counted down to −12 eV, or −17 for Ba 5p and La 5d. A shell may have gaps between its marks, so its centre is a mean and needn't be a level. Weight in a distant band can pull a mark far out, and the centre too.", "Densities of states are of both spins, and are converged to about 5%, except beside narrow peaks and in dips. Those at the Fermi level are averaged over about 0.1 eV, so beside a steep edge they take in its tail.", "The rest of the states lies in shells that aren't named, such as most elements' outer s, or in no orbital, as between the atoms. Most metals' empty p shells aren't projected on, so their neighbours' counts and shares take in part of that weight.", "The empty d shell of Ba is projected on for the shares, and not for the counts.", "The d shells of Ba and La are wide enough to take in part of the neighbours' states, so their weight in the filled states and at the Fermi level can be too high.", "The f shell of La is empty in the free atom, so its count is mixed in from other states, and its weight in the filled states and at the Fermi level depends much on the projection.", "These states are calculated without spin–orbit coupling, which would split Ba 5p."], "caution": "The crystal's structure or ground state is in some doubt; see the notes after the results.", "structure": {"cell": {"a": 3.909, "b": 5.896, "c": 6.113}, "sites": [["Ba", "1a", 0, 0, 0], ["La", "1b", 0, 0.5, 0.4099], ["Mg", "1c", 0.5, 0, 0.5076], ["Mg", "1d", 0.5, 0.5, 0.8869]], "relaxed_in": "r²SCAN", "starting_structure": "a calculated one from the Alexandria database"}, "values": {"filled_shells": {"Ba 5p": {"electrons_per_atom": 6.0, "centre_eV": -14.06, "lower_mark_eV": -14.4, "upper_mark_eV": -13.9}, "La 5d": {"electrons_per_atom": 2.9, "centre_eV": -1.05, "lower_mark_eV": -2.6, "upper_mark_eV": -0.2}, "La 4f": {"electrons_per_atom": 0.1, "centre_eV": -0.54, "lower_mark_eV": -1.7, "upper_mark_eV": -0.1}}, "states_at_the_fermi_level_per_eV_per_atom": 0.79, "mean_states_per_eV_per_atom_in_ranges_from_the_fermi_level": {"−1.5 to 0 eV": 0.81, "−0.3 to 0 eV": 0.72, "0 to 0.3 eV": 1.04, "0 to 1.5 eV": 1.41}, "shares_at_the_fermi_level_percent": {"La 5d": 44, "Ba 5d": 31, "La 4f": 4, "the rest": 22}, "states_at_the_fermi_level_per_eV_per_atom_of_its_element": {"Ba 5d": 0.97, "La 5d": 1.39, "La 4f": 0.12}}, "ground_state": {"method": "r²SCAN", "program": "our DFT code", "energy_above_hull_meV_per_atom": 81, "magnetic_order": "none"}, "notes_on_the_results": {"notes": ["Within 1.5 eV of the Fermi level the density of states, per eV and atom and averaged over about 0.1 eV, is highest (5.38) at the upper end of that range. Within 1.5 eV of the Fermi level it is lowest (0.18) at the lower end of that range.", "The remaining notes are on the crystal's structure and ground state.", "Another structure of this formula, one from Alexandria in space group P4/mmm, lies 42 meV per atom below the crystal."]}, "run_times": {"this_property": ["Our DFT code, r²SCAN single point with density of states, 2 runs (4 atoms, 324 k-points, 2,057-point k-mesh for the density of states): 79 to 83 s each on 4 vCPUs (Intel Xeon).", "Of these, the runs added for the analysis of the shells (methods run: r²SCAN) used 5.3 vCPU-minutes.", "Of these, the runs added for the analysis of the Fermi level (methods run: r²SCAN) used 5.5 vCPU-minutes.", "A calculation may also rest on runs that weren't added for it."]}}